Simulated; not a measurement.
{"formula": "Nb6Fe16Si7", "space_group": "Fm-3m", "property": "magnetic moments under pressure", "method": {"name": "r²SCAN, from cells of slightly less and more volume with the shape and atoms relaxed, at 0 K", "program": "dft", "known_error": "In our tests of r²SCAN on three strongly magnetic metals, the net moment's fall with pressure was within 12% of the measured one in two of them, but three times too small in YFe₂, and in 29 crystals whose d ln m/d ln V was 1 or more, another meta-GGA found no magnetic order in half, and typically differed by a factor of two in the rest."}, "notes": ["The remaining notes are on the crystal's structure and ground state.", "r²SCAN puts the magnetic metals Cr, Fe and Co too low in energy beside many of their compounds, so one that has been made can seem unstable, most of all where that element is among its competing phases.", "r²SCAN can give a metal moments that are too large, or that the real one lacks, and can choose the wrong order."], "caution": "The crystal's structure or ground state is in some doubt; see the notes after the results.", "values": {"log_moment_slope_with_log_volume": 1.5, "hydrostatic_bulk_modulus_GPa": 177}, "structure": {"cell": {"a": 11.38}, "sites": [["Nb", "24e", 0.3013, 0, 0], ["Fe", "32f", 0.1193, 0.1193, 0.1193], ["Fe", "32f", 0.3286, 0.3286, 0.3286], ["Si", "4a", 0, 0, 0], ["Si", "24d", 0, 0.25, 0.25]], "relaxed_in": "r²SCAN", "starting_structure": "a calculated one from the Materials Project"}, "ground_state": {"method": "r²SCAN", "program": "dft", "energy_above_hull_meV_per_atom": 76, "magnetic_order": "antiferromagnetic"}, "notes_on_the_results": {"notes": ["With 2% less and more volume (steps of 0.02 in ln V), and the shape and atoms relaxed, in the same magnetic order, the pressure changes by +3.73 and −3.37 GPa, which is a bulk modulus of 177 GPa.", "The integral of the spin density's size, which is 1.45 μB per atom, changes by −3.04% when squeezed and by +2.95% when stretched, so d ln m/d ln V is 1.50.", "The remaining notes are on the crystal's structure and ground state.", "In its magnetic order, a distortion strains the crystal by up to 0.6% and shifts atoms by up to 0.05 Å, which is averaged out in the structure that is given."]}, "run_times": {"this_property": ["r²SCAN relaxation in a fixed cell, 7 runs (58 atoms, 108 k-points, spin-polarised): from 2.2 min (2 steps) to 5.8 min (6 steps) on 16 vCPUs (AMD EPYC), summing to 26 min."]}}